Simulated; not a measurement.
{"formula": "Ca2PdZn2", "space_group": "C2/c", "property": "orbital make-up of the electronic states", "method": {"name": "r²SCAN, with Löwdin's projections of the states", "program": "our DFT code", "known_error": "In our tests on 61 crystals, our DFT code and VASP agreed within 0.05 eV on a centre and 1 point on a share nine times in ten, but another choice of orbitals often changes a share by 10 to 60% of itself, and typically moves a centre by 0.1 eV, or by 0.3 for an early metal's d and 0.7 for a metal's p."}, "notes": ["Our DFT code projects the states on free atoms' orbitals, made orthogonal by Löwdin's method, and our own script averages over energy, so counts and shares are approximate.", "A shell's centre is the mean energy of the middle 80% of its filled states, over all its element's atoms, and its marks are the means around their 10% and 90% points. Its count includes its share of the bonds, so a formally empty shell has one too.", "In our tests against measurement (in arXiv:1505.05245 and arXiv:2007.11150), r²SCAN put the d states of Zn and Cd 1.6 to 3.2 eV too high.", "Energies are from the Fermi level, and states are counted down to −12 eV, or −17 for Zn 3d. A shell may have gaps between its marks, so its centre is a mean and needn't be a level. Weight in a distant band can pull a mark far out, and the centre too.", "Densities of states are of both spins, and are converged to about 5%, except beside narrow peaks and in dips. Those at the Fermi level are averaged over about 0.1 eV, so beside a steep edge they take in its tail.", "The empty d shell of Ca is projected on for the shares, and not for the counts.", "The d shell of Ca is wide enough to take in part of the neighbours' states, so its weight at the Fermi level can be too high."], "caution": "Some of these results are doubtful; see the notes after them.", "structure": {"cell": {"a": 9.861, "b": 5.776, "c": 7.936, "beta": 102.88}, "sites": [["Ca", "8f", 0.1521, 0.1156, 0.154], ["Pd", "4e", 0, 0.6422, 0.25], ["Zn", "8f", 0.123, 0.3795, 0.498]], "relaxed_in": "r²SCAN", "starting_structure": "a calculated one from the Alexandria database"}, "values": {"filled_shells": {"Pd 4d": {"electrons_per_atom": 9.6, "centre_eV": -3.02, "lower_mark_eV": -4.0, "upper_mark_eV": -2.3}, "Zn 3d": {"electrons_per_atom": 10.0, "centre_eV": -7.42, "lower_mark_eV": -7.6, "upper_mark_eV": -7.2}}, "states_at_the_fermi_level_per_eV_per_atom": 0.49, "mean_states_per_eV_per_atom_in_ranges_from_the_fermi_level": {"−1.5 to 0 eV": 0.42, "−0.3 to 0 eV": 0.47, "0 to 0.3 eV": 0.63, "0 to 1.5 eV": 0.63}, "shares_at_the_fermi_level_percent": {"Ca 3d": 45, "Pd 4d": 5, "Zn 3d": 1, "the rest": 49}, "states_at_the_fermi_level_per_eV_per_atom_of_its_element": {"Ca 3d": 0.56, "Pd 4d": 0.12, "Zn 3d": 0.007}}, "ground_state": {"method": "r²SCAN", "program": "our DFT code", "energy_above_hull_meV_per_atom": 44, "magnetic_order": "none"}, "notes_on_the_results": {"notes": ["Within 1.5 eV of the Fermi level the density of states, per eV and atom and averaged over about 0.1 eV, is highest (0.89) at +1.15 eV. Within 1.5 eV of the Fermi level it is lowest (0.34) at −1.10 eV.", "The rest of the states lies in shells that aren't named, such as most elements' outer s, or in no orbital, as between the atoms. At the Fermi level it is so large that the named shells are a poor description. Most metals' empty p shells aren't projected on, so their neighbours' counts and shares take in part of that weight.", "The remaining notes are on the crystal's structure and ground state.", "Another structure of this formula, one from Alexandria in space group Immm, lies 21 meV per atom below the crystal."]}, "run_times": {"this_property": ["Our DFT code, r²SCAN single point with density of states, 2 runs (10 atoms, 245 k-points, 1,521-point k-mesh for the density of states): 40 to 48 s each on 16 vCPUs.", "Of these, the runs added for the analysis of the shells (methods run: r²SCAN) used 13 vCPU-minutes.", "Of these, the runs added for the analysis of the Fermi level (methods run: r²SCAN) used 11 vCPU-minutes.", "A calculation may also rest on runs that weren't added for it."]}}